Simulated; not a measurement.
{"film": "amorphous Ga₂O₃", "defect": "one added H", "method": "Plane-wave PAW DFT in VASP 6.6.1, with the potentials In_d, Ga_d_GW, Zn, O and H, at 450 eV, in a periodic amorphous cell of about 72 metal atoms, made self-consistent at the one k-point (¼, ¼, ¼). Each run begins with a rough one in PBEsol, which in a charged cell gives a BRMIX warning, as it starts from neutral atoms. Every run is a single point at a structure that r²SCAN relaxed in our DFT code, in a cell that a learned potential had quenched. A defect's structure is a minimum from a search about one site. It needn't be the lowest there, nor its charge the stable one. The cell has one defect for about 100 O, and a uniform background cancels any charge. Its O are matched to the perfect film's by the least movement, which also names any vacant site, and a distance from the defect is from the nearest of that site and its H. r²SCAN and LAK are meta-GGAs, and HSE06 is a screened hybrid. A quadrupole coupling, as NMR sees it, is C_Q = eQV_zz/h, where V_zz is the largest principal value in size of the electric field gradient at the nucleus, with the atoms at rest and no spin. η is that tensor's asymmetry, from 0 to 1, and near 1 the sign of C_Q means little. Q is 2.85783 for ²H, −25.58 for ¹⁷O, 772 for ¹¹⁵In, 107 for ⁷¹Ga and 122 for ⁶⁷Zn, in mb (Pyykkö, Mol. Phys. 116, 1328, 2018), the last good to 8%. The cores are frozen, so their polarisation is left out. The atoms described are any H, any hydroxyl's O, the nearest metal to any H on metal and, where electrons are trapped, the nearby metal or pair of metals whose spheres gain most s electrons in r²SCAN. Beside an H, those must also match the metals that hold the electrons in our DFT code. If that leaves no O or no metal, the most changed one is added, which is that within 4 Å whose 1s level the defect moves most, up or down. In, Ga and Zn count as bonded to O within 2.65, 2.35 and 2.5 Å, and to H within 2.45, 2.2 and 2.25, and H to O within 1.3.", "film's_making": "The film is modelled by 8 cubic, periodic and stoichiometric cells of 180 atoms, with no surface and no hydrogen of their own. A learned potential cooled each from a melt, at 10 K/ps from 1,900 to 700 K, at no pressure. r²SCAN relaxed the cells to zero pressure, though a cube keeps a shear stress of about 1 GPa, and aged them: it put a vacancy (neutral, and +2) or a proton at each O, or a hydride beside each metal atom, relaxed, undid that and relaxed again, and kept any form that was over 0.04 eV lower with no O–O or metal–metal bond. A wider search can still find lower ones. A sputtered or ALD film isn't made so, and its structure may differ.", "known_errors": "Against PySCF's r²SCAN with all electrons in 11 small molecules, the gradients at In, Ga and Zn were on average 10 to 12% too small with the usual potentials, and 2 to 4% with semicore ones, which free the next s and p shells. With either they were about 4% too small at O, and 3% too large at H. In four cells of amorphous InGaZnO₄, semicore potentials raised In's by 10%, Ga's by 9% and Zn's by 4%. No value here is corrected for that. In five defects' cells with the usual potentials, a cutoff of 600 eV or four k-points moved an element's in r²SCAN by under 1% on average. No larger cell was tried, and no second code has repeated a film.", "lab_check": "Against seven measured couplings of Zn, Ga and O in crystalline oxides and hydroxides, r²SCAN's median miss was 20%, which misses our bar of 15%, LAK's 20% and HSE06's 18%. r²SCAN's were 20 to 26% too small at three Ga, 43% at the one Zn, and up to 17% too large at three O. With semicore potentials, which we tried afterwards, its median miss was 18%. We found none at In or H, or in a film.", "series": "Quadrupole couplings: added H atoms in amorphous Ga₂O₃", "cell": {"name": "cell 4, site 168", "atoms_with_no_defect": "Ga72 O108", "side_Å": 12.82, "film's_density_g/cm³": 5.26}, "charge": "+1", "hydrogen_is": "a hydroxyl", "atoms_within_4_Å_of_the_defect_or_described_below,_by_their_numbers_in_this_cell,_xyz_in_Å": "H 180: 0.00 0.00 0.00; O 113: 0.62 0.48 0.57; O 73: -2.05 0.13 -0.70; Ga 36: 2.09 0.92 -0.54; O 101: 2.28 -0.92 -0.87; Ga 42: -2.37 0.17 1.16; Ga 48: 0.15 2.25 1.40; O 94: 1.14 1.60 -1.98; O 168: 0.32 -2.70 -0.63; Ga 25: -1.55 1.68 -1.62; O 99: -0.75 2.81 -0.26; Ga 68: 1.87 -2.18 0.52; O 166: -1.44 1.37 2.14; O 90: -2.08 -1.64 1.41; O 103: 1.02 -1.80 2.23; Ga 33: -1.36 -2.88 0.11; O 117: 1.77 2.90 0.22; O 167: 1.47 1.55 2.68; Ga 47: 1.37 -0.24 3.18; O 141: -1.02 1.20 -3.29; Ga 32: 0.79 3.36 -1.40; Ga 7: -3.35 -0.88 -1.67; O 173: -2.51 -2.50 -1.53", "about_this_form": ["The film doesn't go back once this defect is undone, so its changes include a lasting rearrangement."], "nuclei": [{"nucleus": "²H of atom 180", "is": "a hydroxyl's H", "neighbours_(and_how_many_O_each_metal_has)": "nearest O at 0.969 and 2.17 Å; its O has Ga at 1.90 Å (5 O), Ga at 2.01 Å (6 O)", "C_Q_MHz": {"r²SCAN": 0.284, "LAK": 0.284, "HSE06": 0.285}, "η": {"r²SCAN": 0.05, "LAK": 0.05, "HSE06": 0.05}}, {"nucleus": "¹⁷O of atom 113", "is": "a hydroxyl's O", "neighbours_(and_how_many_O_each_metal_has)": "Ga at 1.90 Å (5 O), Ga at 2.01 Å (6 O); H at 0.969 Å", "from_the_defect_Å": 0.97, "in_the_perfect_film": "Ga at 1.88 Å (5 O), Ga at 1.92 Å (4 O), Ga at 1.99 Å (6 O)", "moved_from_there_Å": 0.18, "in_the_perfect_film_in_r²SCAN": {"C_Q_MHz": -5.31, "η": 0.63}, "C_Q_MHz": {"r²SCAN": -7.17, "LAK": -7.41, "HSE06": -7.17}, "η": {"r²SCAN": 0.53, "LAK": 0.48, "HSE06": 0.54}}, {"nucleus": "⁷¹Ga of atom 42", "is": "the most changed metal within 4 Å", "neighbours": "O at 1.81, 1.86, 1.88 and 1.96 Å; nearest metal Ga at 3.17 Å", "from_the_defect_Å": 2.65, "in_the_perfect_film": "O at 1.82, 1.83, 1.87 and 1.92 Å; nearest metal Ga at 2.81 Å", "moved_from_there_Å": 1.05, "in_the_perfect_film_in_r²SCAN": {"C_Q_MHz": -20.0, "η": 0.97}, "C_Q_MHz": {"r²SCAN": 24.3, "LAK": 24.3, "HSE06": 25.0}, "η": {"r²SCAN": 0.83, "LAK": 0.83, "HSE06": 0.85}}], "other_atoms_within_4_Å": {"columns": "the atom (and its neighbours), its distance from the defect in Å, C_Q in MHz in the perfect film in r²SCAN, the same here in r²SCAN, LAK and HSE06, and η here in r²SCAN", "rows": ["O 73 (Ga3) 2.16 6.16 5.14 4.84 5.27 0.07", "Ga 36 (5 O) 2.35 14.5 16.2 16.2 16.5 0.78", "O 101 (Ga3) 2.61 6.04 5.76 5.47 5.90 0.28", "Ga 48 (6 O) 2.65 -13.0 10.2 10.3 10.5 0.60", "O 94 (Ga3) 2.79 5.48 4.98 4.75 5.14 0.35", "O 168 (Ga3) 2.80 6.29 6.35 5.97 6.53 0.52", "Ga 25 (4 O) 2.80 -17.9 -21.7 -21.9 -22.5 0.50", "O 99 (Ga4) 2.91 -1.84 1.99 1.90 2.04 0.78", "Ga 68 (5 O) 2.92 -19.3 19.4 19.5 19.8 0.86", "O 166 (Ga3) 2.93 -5.81 -5.13 -4.83 5.34 1.00", "O 90 (Ga3) 3.01 6.21 6.14 5.76 6.35 0.67", "O 103 (Ga3) 3.04 5.84 5.82 5.55 5.96 0.67", "Ga 33 (5 O, was 4 O) 3.18 25.8 22.0 22.3 22.8 0.55", "O 117 (Ga4) 3.40 2.67 2.09 2.01 2.19 0.41", "O 167 (Ga3) 3.43 5.46 5.70 5.30 5.94 0.59", "Ga 47 (4 O) 3.47 -17.7 -17.3 -17.4 -17.8 0.47", "O 141 (Ga3) 3.65 5.44 5.42 5.02 5.63 0.69", "Ga 32 (5 O) 3.73 17.1 18.0 18.1 18.5 0.31", "Ga 7 (4 O) 3.84 -18.8 -21.1 -21.2 -21.9 0.33", "O 173 (Ga4) 3.86 2.83 2.84 2.75 2.88 0.59"]}, "run_times": ["r²SCAN ground state, with core levels and field gradients, in VASP, 2 runs (180 to 181 atoms): 483 to 1,124 s each on 16 vCPUs (AMD EPYC, Intel Xeon).", "LAK ground state, with core levels and field gradients, in VASP (181 atoms): 501 s on 16 vCPUs (Intel Xeon).", "HSE06 ground state, with core levels and field gradients, in VASP (181 atoms): 2,793 s on 16 vCPUs (AMD EPYC)."]}